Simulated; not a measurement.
{"formula": "TlCl", "space_group": "Pm-3m", "property": "cell", "units": {"volume": "Å³ per atom", "a": "Å"}, "notes": ["A calculated cell leaves out zero-point and thermal expansion, unless its method names them.", "The starting structure is a measured one from the Crystallography Open Database, with 2 atoms in the primitive cell.", "A method without structure_from relaxed the crystal itself. Its time sums all of its runs on this crystal, with any search of magnetic orders. A method with structure_from starts from that ground state, whose runs its time leaves out, and so does one with relaxed_again_from, which then relaxes the crystal by its own method. Runs on elements and free atoms, which many crystals share, are mostly left out too. Machines differ, so like runs' times can differ severalfold. K-points are counted before symmetry."], "caution": "Some of these results are doubtful; see the notes after them.", "calculated": {"learned potentials": [{"method": "MACE-MPA-0 (a learned potential that was trained on PBE), at its own relaxed structure and not DFT's", "program": "UPET 0.3.1; MACE 0.3.16; ASE 3.30", "calculation": "a look by learned potentials", "values": {"volume": 29.5}, "vCPU_hours": 0.21, "longest_run": "The learned potentials MACE-MPA-0, PET-MAD, PET-OMat and PET-OMATPES, relaxation in each (11 atoms): 40 s on 4 vCPUs (AMD EPYC)", "time_is_shared_with": ["PET-MAD", "PET-OMATPES", "PET-OMat"]}, {"method": "PET-MAD (a learned potential that was trained on r²SCAN), at its own relaxed structure and not DFT's", "program": "UPET 0.3.1; MACE 0.3.16; ASE 3.30", "calculation": "a look by learned potentials", "values": {"volume": 28.25}, "vCPU_hours": 0.21, "longest_run": "The learned potentials MACE-MPA-0, PET-MAD, PET-OMat and PET-OMATPES, relaxation in each (11 atoms): 40 s on 4 vCPUs (AMD EPYC)", "time_is_shared_with": ["PET-OMATPES", "PET-OMat", "MACE-MPA-0"]}, {"method": "PET-OMat (a learned potential that was trained on PBE), at its own relaxed structure and not DFT's", "program": "UPET 0.3.1; MACE 0.3.16; ASE 3.30", "calculation": "a look by learned potentials", "values": {"volume": 29.6}, "vCPU_hours": 0.21, "longest_run": "The learned potentials MACE-MPA-0, PET-MAD, PET-OMat and PET-OMATPES, relaxation in each (11 atoms): 40 s on 4 vCPUs (AMD EPYC)", "time_is_shared_with": ["PET-MAD", "PET-OMATPES", "MACE-MPA-0"]}, {"method": "PET-OMATPES (a learned potential that was trained on r²SCAN), at its own relaxed structure and not DFT's", "program": "UPET 0.3.1; MACE 0.3.16; ASE 3.30", "calculation": "a look by learned potentials", "values": {"volume": 28.25}, "vCPU_hours": 0.21, "longest_run": "The learned potentials MACE-MPA-0, PET-MAD, PET-OMat and PET-OMATPES, relaxation in each (11 atoms): 40 s on 4 vCPUs (AMD EPYC)", "time_is_shared_with": ["PET-MAD", "PET-OMat", "MACE-MPA-0"]}], "the local density approximation": [{"method": "LDA", "program": "our DFT code", "values": {"volume": 25.2, "a": 3.694}, "vCPU_hours": 0.023, "longest_run": "Our DFT code, LDA relaxation (2 atoms, 256 k-points, 5 steps): 2 s on 4 vCPUs (Intel Xeon)"}], "GGAs": [{"method": "AM05", "program": "VASP 6.6.1", "values": {"volume": 27.92, "a": 3.822}}, {"method": "BLYP", "program": "our DFT code", "values": {"volume": 32.44, "a": 4.018}, "vCPU_hours": 0.024, "longest_run": "Our DFT code, BLYP relaxation (2 atoms, 256 k-points, 8 steps): 3 s on 4 vCPUs (Intel Xeon)"}, {"method": "PBE", "program": "VASP 6.6.1", "values": {"volume": 29.65, "a": 3.9}}, {"method": "PBE", "program": "our DFT code", "values": {"volume": 29.66, "a": 3.9}, "vCPU_hours": 0.024, "longest_run": "Our DFT code, PBE relaxation (2 atoms, 686 k-points, 3 steps): 3 s on 4 vCPUs (Intel Xeon)"}, {"method": "PBEsol", "program": "our DFT code", "values": {"volume": 26.77, "a": 3.769}, "vCPU_hours": 0.024, "longest_run": "Our DFT code, PBEsol single point (2 atoms, 256 k-points, spin-polarised): 2 s on 4 vCPUs (Intel Xeon)"}, {"method": "PBEsol", "program": "VASP 6.6.1", "values": {"volume": 26.78, "a": 3.77}}, {"method": "revPBE", "program": "our DFT code", "values": {"volume": 32.08, "a": 4.003}, "vCPU_hours": 0.026, "longest_run": "Our DFT code, revPBE relaxation (2 atoms, 256 k-points, 8 steps): 4 s on 4 vCPUs (Intel Xeon)"}, {"method": "RPBE", "program": "our DFT code", "values": {"volume": 33.09, "a": 4.045}, "vCPU_hours": 0.027, "longest_run": "Our DFT code, RPBE relaxation (2 atoms, 256 k-points, 8 steps): 4 s on 4 vCPUs (Intel Xeon)"}], "GGAs with dispersion forces": [{"method": "BEEF-vdW", "program": "VASP 6.6.1", "values": {"volume": 31.06, "a": 3.961}}, {"method": "optB86b-vdW", "program": "VASP 6.6.1", "values": {"volume": 27.73, "a": 3.814}}, {"method": "optB88-vdW", "program": "VASP 6.6.1", "values": {"volume": 28.33, "a": 3.841}}, {"method": "PBE+D3", "program": "our DFT code", "caution": "Some of these results are doubtful; see the notes after them.", "values": {"volume": 30.06, "a": 3.917}, "vCPU_hours": 0.027, "longest_run": "Our DFT code, PBE+D3 relaxation (2 atoms, 256 k-points, 8 steps): 3 s on 4 vCPUs (Intel Xeon)"}, {"method": "rev-vdW-DF2", "program": "VASP 6.6.1", "values": {"volume": 27.98, "a": 3.825}}, {"method": "rVV10", "program": "VASP 6.6.1", "values": {"volume": 28.37, "a": 3.842}}, {"method": "vdW-DF-cx", "program": "VASP 6.6.1", "values": {"volume": 27.11, "a": 3.785}}, {"method": "vdW-DF2", "program": "VASP 6.6.1", "values": {"volume": 31.55, "a": 3.981}}, {"method": "vdW-DF3-opt2", "program": "VASP 6.6.1", "values": {"volume": 27.62, "a": 3.808}}], "meta-GGAs": [{"method": "LAK", "program": "VASP 6.6.1", "values": {"volume": 30.02, "a": 3.916}}, {"method": "MS2", "program": "VASP 6.6.1", "values": {"volume": 27.69, "a": 3.812}}, {"method": "revTPSS", "program": "VASP 6.6.1", "values": {"volume": 27.65, "a": 3.81}}, {"method": "r²SCAN", "program": "our DFT code", "values": {"volume": 28.28, "a": 3.839}, "vCPU_hours": 0.028, "longest_run": "Our DFT code, r²SCAN relaxation (2 atoms, 686 k-points, 3 steps): 3 s on 4 vCPUs (AMD EPYC)"}, {"method": "r²SCAN", "program": "VASP 6.6.1", "values": {"volume": 28.26, "a": 3.838}}, {"method": "r²SCAN", "program": "ABINIT 10.8.3", "values": {"volume": 28.3, "a": 3.839}}, {"method": "r²SCAN+D3", "program": "our DFT code", "caution": "Some of these results are doubtful; see the notes after them.", "values": {"volume": 27.65, "a": 3.81}, "vCPU_hours": 0.029, "longest_run": "Our DFT code, r²SCAN+D3 relaxation (2 atoms, 256 k-points, 6 steps): 3 s on 4 vCPUs (Intel Xeon)"}, {"method": "r²SCAN+D4", "program": "our DFT code", "values": {"volume": 28.1, "a": 3.83}, "vCPU_hours": 0.028, "longest_run": "Our DFT code, r²SCAN+D4 relaxation (2 atoms, 256 k-points, 5 steps): 3 s on 4 vCPUs (Intel Xeon)"}, {"method": "r²SCAN+rVV10", "program": "our DFT code", "values": {"volume": 27.3, "a": 3.794}, "vCPU_hours": 0.059, "longest_run": "Our DFT code, r²SCAN+rVV10 relaxation (2 atoms, 686 k-points, 3 steps): 11 s on 4 vCPUs (Intel Xeon)"}, {"method": "r²SCAN-L", "program": "VASP 6.6.1", "values": {"volume": 28.49, "a": 3.848}}, {"method": "SCAN", "program": "VASP 6.6.1", "values": {"volume": 27.84, "a": 3.819}}], "hybrid functionals": [{"method": "B3LYP", "program": "our DFT code", "values": {"volume": 31.42, "a": 3.976}, "vCPU_hours": 0.14, "longest_run": "Our DFT code, B3LYP single point with band energies (2 atoms, 128 k-points, bands at 1 k-point): 14 s on 16 vCPUs (Intel Xeon)"}, {"method": "HSE06", "program": "our DFT code", "values": {"volume": 29.24, "a": 3.882}, "vCPU_hours": 0.1, "longest_run": "Our DFT code, HSE06 relaxation (2 atoms, 5×5×5 k-mesh, 4 steps): 11 s on 16 vCPUs (Intel Xeon)"}, {"method": "HSE06", "program": "VASP 6.6.1", "values": {"volume": 29.24, "a": 3.882}}, {"method": "HSE06+D3", "program": "our DFT code", "caution": "Some of these results are doubtful; see the notes after them.", "values": {"volume": 27.3, "a": 3.794}, "vCPU_hours": 0.13, "longest_run": "Our DFT code, r²SCAN+rVV10 relaxation (2 atoms, 686 k-points, 3 steps): 11 s on 4 vCPUs (Intel Xeon)"}, {"method": "HSEsol", "program": "our DFT code", "values": {"volume": 27.1, "a": 3.784}, "vCPU_hours": 0.37, "longest_run": "Our DFT code, HSEsol relaxation (2 atoms, 5×5×5 k-mesh, 5 steps): 59 s on 16 vCPUs (AMD EPYC)"}, {"method": "PBE0", "program": "our DFT code", "values": {"volume": 29.09, "a": 3.875}, "vCPU_hours": 0.094, "longest_run": "Our DFT code, PBE0 relaxation (2 atoms, 5×5×5 k-mesh, 4 steps): 11 s on 16 vCPUs (Intel Xeon)"}, {"method": "r²SCAN0", "program": "our DFT code", "values": {"volume": 28.33, "a": 3.841}, "vCPU_hours": 0.17, "longest_run": "Our DFT code, r²SCAN0 single point with band energies (2 atoms, 256 k-points, bands at 1 k-point): 22 s on 16 vCPUs (Intel Xeon)"}, {"method": "r²SCANh", "program": "our DFT code", "values": {"volume": 28.28, "a": 3.839}, "vCPU_hours": 0.087, "longest_run": "Our DFT code, r²SCANh single point with band energies (2 atoms, 256 k-points, bands at 1 k-point): 7 s on 16 vCPUs (Intel Xeon)"}], "quantum Monte Carlo and coupled clusters": [{"method": "AFQMC", "program": "Our DFT code; VASP 6.6.1", "structure_from": "r²SCAN+rVV10", "calculation": "AFQMC on the volume", "qualified_as": {"volume": "in a supercell of 4 atoms, carried to the infinite crystal by the RPA"}, "uncertainty_of_the_calculation": {"volume": 0.41}, "notes": ["Our DFT code calculated the energy by auxiliary-field quantum Monte Carlo (AFQMC) at 24.70, 27.30 and 30.17 Å³ per atom, in a supercell of 4 atoms at one k-point, with a basis made from PBEsol's orbitals. VASP carried it to the infinite crystal by the random-phase approximation (RPA) on Hartree–Fock orbitals."], "values": {"volume": 27.76}}]}, "without_a_value": [{"methods": ["OFR2 in VASP"], "why": "Our set-up doesn't run it."}], "notes_on_the_results": {"notes_on_several_methods": [{"methods": ["PBE+D3", "revPBE+D3", "r²SCAN+D3", "HSE06+D3"], "note": "D3's coefficients change steeply with this crystal's size, which may have given it a false cell, energy, modulus or magnetic order."}]}}